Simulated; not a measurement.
{"formula": "Y2Au2Pb", "space_group": "P4_2/mnm", "property": "relaxed structure and formation energy", "method": {"name": "r²SCAN", "program": "our DFT code", "known_error": "On alloys and other crystals with few anions or none in our tests, it missed measured formation enthalpies by 0.05 eV per atom and volumes by 1.5% on average. Its competing phases and elements may have used any of our builds. Put on one zero, their energies agreed within 0.13 meV per atom in nine of ten, but about one magnetic run in fifty ended in another state."}, "notes": ["A learned potential took the relaxation's first steps, and DFT finished it. No distortion of lower symmetry was looked for, except any that an order of spins or orbitals brings, so the crystal may be unstable against one.", "The values with spin–orbit coupling rest on a further run, with no atom moved. All the others leave it out. In our tests on six compounds, our DFT code and VASP differed by 0.01 eV per atom on average in the coupling's effect on the formation energy.", "The hull is built from a list of measured and predicted phases of these elements, in the same method. Most of those were relaxed by a learned potential and then loosely by DFT, which in a few left the potential's cell as it was.", "In our tests the cohesive energies of 22 transition metals missed by 0.4 eV per atom on average, and a compound carries its elements' errors in proportion.", "Without spin–orbit coupling, which lowers free atoms of Tl, Pb, Bi and Po, the cohesive energy is too high.", "The states at the Fermi level are averaged over about 0.1 eV.", "A label such as Y1 counts that element's sites, in the structure's order.", "The formation energy is relative to hcp Y (ferromagnetic in r²SCAN, unlike the real metal; the moments lower that metal by about 40 meV per Y atom), fcc Au and fcc Pb."], "values": {"formation_energy_eV_per_atom": -0.873, "energy_above_hull_meV_per_atom": 3, "cohesive_energy_eV_per_atom": 4.45, "band_gap_eV": 0.0, "states_at_fermi_level_per_eV_per_atom": 0.28, "unenhanced_sommerfeld_coefficient_mJ_per_K2_per_mol_of_atoms": 0.67, "density_g_per_cm3": 10.82, "volume_Å3_per_atom": 23.91, "magnetic_order": "none", "formation_energy_with_spin_orbit_eV_per_atom": -0.892, "band_gap_with_spin_orbit_eV": 0.0, "states_at_fermi_level_with_spin_orbit_per_eV_per_atom": 0.28, "dimensions_of_bonding": 3, "is_polar": false, "nearest_neighbours_Å": {"Au–Au": 2.84, "Y–Au": 2.96, "Au–Pb": 3.16}, "neighbours": {"Y1": "6 Au (2 at 2.96 and 4 at 3.09 Å), 4 Pb at 3.55 Å and 1 Y at 3.56 Å", "Y2": "6 Au (4 at 3.00 and 2 at 3.01 Å) and 4 Pb at 3.47 Å", "Au": "2 Au at 2.84 and 3.32 Å, 6 Y at 2.96 to 3.09 Å and 2 Pb at 3.16 Å", "Pb": "4 Au at 3.16 Å, 8 Y (4 at 3.47 and 4 at 3.55 Å) and 2 Pb at 3.74 Å"}, "lowest_mixture_of_other_formulas": [{"formula": "YAuPb", "space_group": "F-43m", "share_of_atoms": 0.6, "formation_energy_eV_per_atom": -0.823, "structure_is_from": "the Materials Project"}, {"formula": "YAu", "space_group": "Cmcm", "share_of_atoms": 0.4, "formation_energy_eV_per_atom": -0.957, "structure_is_from": "the Materials Project"}], "energy_above_that_mixture_meV_per_atom": 3}, "structure": {"cell": {"a": 7.992, "c": 7.488}, "sites": [["Y", "4f", 0.1573, 0.1573, 0], ["Y", "4g", 0.3178, 0.6822, 0], ["Au", "8j", 0.3742, 0.3742, 0.2219], ["Pb", "4d", 0, 0.5, 0.25]], "relaxed_in": "r²SCAN", "before_relaxation": {"source": "a calculated one from the Materials Cloud three-dimensional crystals database, as copied in the data set Massive Atomic Diversity", "space_group": "P4_2/mnm", "cell": {"a": 7.918, "c": 7.351}, "sites": [["Y", "4f", 0.1541, 0.1541, 0], ["Y", "4g", 0.3131, 0.6869, 0], ["Au", "8j", 0.3744, 0.3744, 0.2133], ["Pb", "4d", 0, 0.5, 0.25]]}}, "notes_on_the_results": {"notes": ["Another structure of this formula, one from OQMD in space group P4/mbm, lies 2 meV per atom above the crystal, which counts as a tie, and has nearly the same volume.", "No lower state came from starting with parallel spins.", "Its electrons could fill whole bands, but these overlap the next by at least 1.06 eV."]}, "run_times": {"relaxation_and_ground_state": ["Our DFT code, r²SCAN single point, 2 runs (20 atoms): 15 s (5×5×5 k-mesh, light settings) and 22 s (3×3×3 k-mesh, spin-polarised) on 4 vCPUs (AMD EPYC).", "Our DFT code, r²SCAN single point, 3 runs (20 atoms): from 13 s (5×5×5 k-mesh, spin-polarised, light settings) to 17 s (200 k-points) on 16 vCPUs (AMD EPYC), summing to 46 s.", "Our DFT code, r²SCAN relaxation, 2 runs (20 atoms, 4 steps): 13 s (5×5×5 k-mesh) and 23 s (200 k-points) on 16 vCPUs (AMD EPYC).", "Our DFT code, r²SCAN single point with band energies (20 atoms, 96 k-points, bands at 58 k-points): 22 s on 16 vCPUs (AMD EPYC).", "Our DFT code, r²SCAN single point with density of states (20 atoms, 36 k-points, 288-point k-mesh for the density of states): 19 s on 16 vCPUs (AMD EPYC).", "Our DFT code, r²SCAN+SOC single point with density of states (20 atoms, 36 k-points, 288-point k-mesh for the density of states): 30 s on 16 vCPUs (AMD EPYC).", "Together these used 43 vCPU-minutes."]}}